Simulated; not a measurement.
{"formula": "CdAsSe2Cl", "space_group": "C2/m", "property": "orbital make-up of the electronic states", "method": {"name": "r²SCAN+rVV10, with Löwdin's projections of the states", "program": "our DFT code", "known_error": "In our tests on 61 crystals, our DFT code and VASP agreed within 0.05 eV on a centre and 1 point on a share nine times in ten, but another choice of orbitals often changes a share by 10 to 60% of itself, and typically moves a centre by 0.1 eV, or by 0.3 for an early metal's d and 0.7 for a metal's p."}, "notes": ["Our DFT code projects the states on free atoms' orbitals, made orthogonal by Löwdin's method, and our own script averages over energy, so counts and shares are approximate.", "A shell's centre is the mean energy of the middle 80% of its filled states, over all its element's atoms, and its marks are the means around their 10% and 90% points. Its count includes its share of the bonds, so a formally empty shell has one too.", "In our tests against measurement (in arXiv:1505.05245 and arXiv:2007.11150), r²SCAN put the d states of Zn and Cd 1.6 to 3.2 eV too high.", "Energies are from the valence-band top, and states are counted down to −17 eV. A shell may have gaps between its marks, so its centre is a mean and needn't be a level. Weight in a distant band can pull a mark far out, and the centre too.", "The shares of the highest filled and the lowest empty state are means over any states that are degenerate with them. Those within 0.3 eV can differ, since a flatter band nearby can outweigh that state.", "The rest of the states lies in shells that aren't named, such as most elements' outer s, or in no orbital, as between the atoms. Most metals' empty p shells aren't projected on, so their neighbours' counts and shares take in part of that weight.", "These states are calculated without spin–orbit coupling, which would split Se 4p.", "The remaining notes are on the crystal's structure and ground state.", "The gap in r²SCAN+rVV10 is typically 20 to 30% too narrow, by our tests."], "values": {"filled_shells": {"Cd 4d": {"electrons_per_atom": 10.0, "centre_eV": -8.13, "lower_mark_eV": -8.4, "upper_mark_eV": -7.8}, "As 4s": {"electrons_per_atom": 1.9, "centre_eV": -10.2, "lower_mark_eV": -14.5, "upper_mark_eV": -2.6}, "As 4p": {"electrons_per_atom": 2.7, "centre_eV": null, "lower_mark_eV": null, "upper_mark_eV": -1.7}, "Se 4p": {"electrons_per_atom": 4.5, "centre_eV": -2.65, "lower_mark_eV": null, "upper_mark_eV": -0.6}, "Cl 3p": {"electrons_per_atom": 5.7, "centre_eV": -2.63, "lower_mark_eV": -4.3, "upper_mark_eV": -1.6}}, "shares_within_0.3_eV_of_the_valence_band_top_percent": {"Se 4p": 82, "As 4s": 7, "As 4p": 4, "Cl 3p": 3, "Cd 4d": 2, "the rest": 2}, "shares_within_0.3_eV_of_the_conduction_band_bottom_percent": {"As 4p": 54, "Se 4p": 22, "Cl 3p": 3, "As 4s": 1, "the rest": 20}, "shares_of_the_highest_filled_state_percent": {"Se 4p": 78, "As 4s": 8, "Cl 3p": 7, "As 4p": 3, "Cd 4d": 2, "the rest": 2}, "shares_of_the_lowest_empty_state_percent": {"As 4p": 55, "Se 4p": 15, "Cl 3p": 4, "As 4s": 1, "Cd 4d": 1, "the rest": 24}}, "structure": {"cell": {"a": 13.348, "b": 3.844, "c": 9.756, "beta": 92.65}, "sites": [["Cd", "2a", 0, 0, 0], ["Cd", "2c", 0, 0, 0.5], ["As", "4i", 0.2842, 0, 0.3242], ["Se", "4i", 0.1009, 0, 0.7484], ["Se", "4i", 0.3539, 0, 0.558], ["Cl", "4i", 0.385, 0, 0.9023]], "relaxed_in": "r²SCAN+rVV10", "starting_structure": "a guess, made by putting other elements into a structure that a learned potential had relaxed, and scaling its cell"}, "ground_state": {"method": "r²SCAN+rVV10", "program": "our DFT code", "energy_above_hull_meV_per_atom": 51, "magnetic_order": "none"}, "notes_on_the_results": {"notes": ["Part of As 4p lies far down, among the s bands, which pull its lower mark down to −10.9 eV, and can pull its centre too, which comes out at −4.08 eV, so neither is given as a value.", "Part of Se 4p lies far down, among the s bands, which pull its lower mark down to −6.1 eV, so that isn't given as a value."]}, "run_times": {"this_property": ["Our DFT code, r²SCAN+rVV10 single point with density of states (10 atoms, 147 k-points, 1,350-point k-mesh for the density of states): 59 s on 16 vCPUs (Intel Xeon)."]}}